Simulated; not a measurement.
{"series": "Ions by the loss of NH3 from M(NH3), in the gas", "what_changes": "the central atom, M", "about": "These values are gathered from the members' own records, and the series may have further members that aren't given here. A pair of members is compared in the methods that have both. The methods disagree on it if two put it in opposite orders, each by more than any stated margin, and it's otherwise too close to tell if one is within that margin. Signs are counted likewise. A percentage is null where the mean size is within the margin. Agreement between methods doesn't show that they're right.", "quantities": [{"quantity": "the threshold at 0 K of dissociative ionisation, in eV", "methods_and_checks": ["A threshold is the least energy that an electron has to bring for the parts at rest, with no barrier or resonance calculated, and a negative one means that the step gives out energy. Single points in PySCF, in a triple-zeta basis with diffuse functions (quadruple zeta for CCSD(T)), on ωB97X-D3(BJ) structures, with a shared spin–orbit shift and, unless the value is vertical, zero-point energy. A member may never have been made. Each ion has the lowest form that any start reached. Other isomers weren't searched for, and may lie lower. The check that follows covers only the members that are marked as within it. On 16 measured thresholds of dissociative ionisation (of halomethanes, three hydrides and three carbonyls), ωB97M-V is off by a mean of 0.25 eV (2.1%), which passes the limit of 3% that was set beforehand, as do its trends."], "members": [{"member": "e⁻ + Ti(NH3) → Ti⁺ + NH3 + 2 e⁻", "note": "ωB97M-V is 0.50 eV from CCSD(T) for this value, so the main value is unsure.", "ωB97M-V": 7.22, "PBE0-D3(BJ)": 7.2, "r²SCAN-D4": 7.07, "B2GP-PLYP-D3(BJ)": 7.42, "CCSD(T)": 7.71}, {"member": "e⁻ + Hf(NH3) → Hf⁺ + NH3 + 2 e⁻", "note": "In ωB97M-V, Hf⁺ is a mixture of spins (⟨S²⟩ is 0.91, against 0.75 for a pure doublet), and no energy is corrected for that. One determinant may give only part of the spin–orbit lowering of the free Hf⁺, so thresholds that produce it may be too high.", "ωB97M-V": 6.97, "PBE0-D3(BJ)": 7.24, "r²SCAN-D4": 7.26, "B2GP-PLYP-D3(BJ)": 7.1, "CCSD(T)": 7.0}, {"member": "e⁻ + Mo(NH3) → Mo⁺ + NH3 + 2 e⁻", "note": "The quintet of Mo(NH3) lies too close to its septet to be sure of its spin.", "ωB97M-V": 7.12, "PBE0-D3(BJ)": 7.43, "r²SCAN-D4": 7.7, "B2GP-PLYP-D3(BJ)": 7.23, "CCSD(T)": 7.31}, {"member": "e⁻ + W(NH3) → W⁺ + NH3 + 2 e⁻", "ωB97M-V": 8.75, "PBE0-D3(BJ)": 8.58, "r²SCAN-D4": 8.54, "B2GP-PLYP-D3(BJ)": 8.72, "CCSD(T)": 8.69}, {"member": "e⁻ + Ru(NH3) → Ru⁺ + NH3 + 2 e⁻", "note": "The methods disagree on the spin of Ru(NH3): the triplet is lower in ωB97M-V, by up to 0.22 eV. The relaxed Ru(NH3) is taken as the quintet in every method. One determinant may give only part of the spin–orbit lowering of the free Ru⁺, so thresholds that produce it may be too high.", "ωB97M-V": 7.29, "PBE0-D3(BJ)": 7.72, "r²SCAN-D4": 7.96, "B2GP-PLYP-D3(BJ)": 7.55, "CCSD(T)": 7.61}, {"member": "e⁻ + Rh(NH3) → Rh⁺ + NH3 + 2 e⁻", "note": "In the reference determinant of CCSD(T), Rh(NH3) is a mixture of spins (⟨S²⟩ is 1.18, against 0.75 for a pure doublet), which makes CCSD(T) less sure. One determinant may give only part of the spin–orbit lowering of the free Rh⁺, so thresholds that produce it may be too high.", "ωB97M-V": 8.15, "PBE0-D3(BJ)": 8.29, "r²SCAN-D4": 8.49, "B2GP-PLYP-D3(BJ)": 8.28, "CCSD(T)": 8.27}, {"member": "e⁻ + Ir(NH3) → Ir⁺ + NH3 + 2 e⁻", "note": "The methods disagree on the spin of Ir⁺: the triplet is lower in ωB97M-V, by up to 0.13 eV. The relaxed Ir⁺ is taken as the quintet in every method. In the reference determinant of B2GP-PLYP-D3(BJ), Ir(NH3) is a mixture of spins (⟨S²⟩ is 0.95, against 0.75 for a pure doublet), which makes B2GP-PLYP-D3(BJ) less sure.", "ωB97M-V": 9.85, "PBE0-D3(BJ)": 9.8, "r²SCAN-D4": 9.87, "B2GP-PLYP-D3(BJ)": 9.8, "CCSD(T)": 9.72}, {"member": "e⁻ + Ni(NH3) → Ni⁺ + NH3 + 2 e⁻", "note": "The methods disagree on the spin of Ni(NH3): the triplet is lower in r²SCAN-D4, by up to 0.10 eV. The relaxed Ni(NH3) is taken as the singlet in every method. In ωB97M-V, Ni(NH3) is a mixture of spins (⟨S²⟩ is 0.83, against 0.00 for a pure singlet), and no energy is corrected for that.", "ωB97M-V": 8.21, "PBE0-D3(BJ)": 8.51, "r²SCAN-D4": 8.97, "B2GP-PLYP-D3(BJ)": 8.31, "CCSD(T)": 8.39}, {"member": "e⁻ + Cu(NH3) → Cu⁺ + NH3 + 2 e⁻", "ωB97M-V": 8.21, "PBE0-D3(BJ)": 8.51, "r²SCAN-D4": 8.99, "B2GP-PLYP-D3(BJ)": 8.35, "CCSD(T)": 8.32}, {"member": "e⁻ + Ag(NH3) → Ag⁺ + NH3 + 2 e⁻", "ωB97M-V": 7.5, "PBE0-D3(BJ)": 7.87, "r²SCAN-D4": 8.11, "B2GP-PLYP-D3(BJ)": 7.79, "CCSD(T)": 7.79}, {"member": "e⁻ + Au(NH3) → Au⁺ + NH3 + 2 e⁻", "ωB97M-V": 9.37, "PBE0-D3(BJ)": 9.82, "r²SCAN-D4": 10.32, "B2GP-PLYP-D3(BJ)": 9.75, "CCSD(T)": 9.68}, {"member": "e⁻ + B(NH3) → B⁺ + NH3 + 2 e⁻", "ωB97M-V": 8.79, "PBE0-D3(BJ)": 9.39, "r²SCAN-D4": 9.5, "B2GP-PLYP-D3(BJ)": 8.98, "CCSD(T)": 8.71}, {"member": "e⁻ + Al(NH3) → Al⁺ + NH3 + 2 e⁻", "note": "Al(NH3) keeps 1 imaginary mode, of up to 103i cm⁻¹, which pushing the atoms that way didn't remove.", "ωB97M-V": 6.11, "PBE0-D3(BJ)": 6.66, "r²SCAN-D4": 6.72, "B2GP-PLYP-D3(BJ)": 6.35, "CCSD(T)": 6.45}, {"member": "e⁻ + Ga(NH3) → Ga⁺ + NH3 + 2 e⁻", "ωB97M-V": 6.23, "PBE0-D3(BJ)": 6.44, "r²SCAN-D4": 6.59, "B2GP-PLYP-D3(BJ)": 6.3, "CCSD(T)": 6.29}, {"member": "e⁻ + In(NH3) → In⁺ + NH3 + 2 e⁻", "ωB97M-V": 6.0, "PBE0-D3(BJ)": 6.12, "r²SCAN-D4": 6.23, "B2GP-PLYP-D3(BJ)": 6.0, "CCSD(T)": 5.98}, {"member": "e⁻ + Si(NH3) → Si⁺ + NH3 + 2 e⁻", "ωB97M-V": 8.79, "PBE0-D3(BJ)": 9.28, "r²SCAN-D4": 9.39, "B2GP-PLYP-D3(BJ)": 8.91, "CCSD(T)": 9.03}], "agreement": {"margin": 0.05, "all methods": {"on_each_member's_sign": {"agree": 16, "disagree": 0}, "on_each_pair's_order": {"agree": 106, "disagree": 8, "too_close_to_tell": 6}}, "PBE0-D3(BJ) against ωB97M-V": {"on_each_member's_sign": {"agree": 16, "disagree": 0}, "on_each_pair's_order": {"agree": 112, "disagree": 2, "too_close_to_tell": 6}, "mean_difference": 0.269, "mean_absolute_difference_as_percent_of_the_mean_size": 3.8, "mean_absolute_difference_in_changes_between_members_as_percent_of_their_mean_size": 18.8}, "r²SCAN-D4 against ωB97M-V": {"on_each_member's_sign": {"agree": 16, "disagree": 0}, "on_each_pair's_order": {"agree": 109, "disagree": 6, "too_close_to_tell": 5}, "mean_difference": 0.447, "mean_absolute_difference_as_percent_of_the_mean_size": 6.3, "mean_absolute_difference_in_changes_between_members_as_percent_of_their_mean_size": 28.4}, "B2GP-PLYP-D3(BJ) against ωB97M-V": {"on_each_member's_sign": {"agree": 16, "disagree": 0}, "on_each_pair's_order": {"agree": 113, "disagree": 0, "too_close_to_tell": 7}, "mean_difference": 0.143, "mean_absolute_difference_as_percent_of_the_mean_size": 2.0, "mean_absolute_difference_in_changes_between_members_as_percent_of_their_mean_size": 9.8}, "CCSD(T) against ωB97M-V": {"on_each_member's_sign": {"agree": 16, "disagree": 0}, "on_each_pair's_order": {"agree": 112, "disagree": 2, "too_close_to_tell": 6}, "mean_difference": 0.149, "mean_absolute_difference_as_percent_of_the_mean_size": 2.4, "mean_absolute_difference_in_changes_between_members_as_percent_of_their_mean_size": 15.2}}}, {"quantity": "the threshold at 0 K of dissociative attachment, with the electron on what remains, in eV", "methods_and_checks": ["A threshold is the least energy that an electron has to bring for the parts at rest, with no barrier or resonance calculated, and a negative one means that the step gives out energy. Single points in PySCF, in a triple-zeta basis with diffuse functions (quadruple zeta for CCSD(T)), on ωB97X-D3(BJ) structures, with a shared spin–orbit shift and, unless the value is vertical, zero-point energy. A member may never have been made. Each ion has the lowest form that any start reached. Other isomers weren't searched for, and may lie lower. Thresholds of attachment aren't checked against measurements."], "members": [{"member": "e⁻ + Ti(NH3) → Ti⁻ + NH3", "ωB97M-V": 0.56, "PBE0-D3(BJ)": 0.4, "r²SCAN-D4": 0.13, "B2GP-PLYP-D3(BJ)": 0.72, "CCSD(T)": 0.73}, {"member": "e⁻ + Mo(NH3) → Mo⁻ + NH3", "note": "The quintet of Mo(NH3) lies too close to its septet to be sure of its spin.", "ωB97M-V": -0.42, "PBE0-D3(BJ)": -0.11, "r²SCAN-D4": -0.1, "B2GP-PLYP-D3(BJ)": -0.31, "CCSD(T)": -0.48}, {"member": "e⁻ + W(NH3) → W⁻ + NH3", "ωB97M-V": 0.12, "PBE0-D3(BJ)": 0.0, "r²SCAN-D4": -0.08, "B2GP-PLYP-D3(BJ)": 0.19, "CCSD(T)": -0.04}, {"member": "e⁻ + Ru(NH3) → Ru⁻ + NH3", "note": "The methods disagree on the spin of Ru(NH3): the triplet is lower in ωB97M-V, by up to 0.22 eV. The relaxed Ru(NH3) is taken as the quintet in every method. One determinant may give only part of the spin–orbit lowering of the free Ru⁻, so thresholds that produce it may be too high.", "ωB97M-V": -0.54, "PBE0-D3(BJ)": -0.37, "r²SCAN-D4": -0.39, "B2GP-PLYP-D3(BJ)": -0.47, "CCSD(T)": -0.63}, {"member": "e⁻ + Rh(NH3) → Rh⁻ + NH3", "note": "In the reference determinant of CCSD(T), Rh(NH3) is a mixture of spins (⟨S²⟩ is 1.18, against 0.75 for a pure doublet), which makes CCSD(T) less sure. One determinant may give only part of the spin–orbit lowering of the free Rh⁻, so thresholds that produce it may be too high.", "ωB97M-V": 0.04, "PBE0-D3(BJ)": -0.15, "r²SCAN-D4": -0.23, "B2GP-PLYP-D3(BJ)": -0.09, "CCSD(T)": -0.31}, {"member": "e⁻ + Ir(NH3) → Ir⁻ + NH3", "note": "In the reference determinant of B2GP-PLYP-D3(BJ), Ir(NH3) is a mixture of spins (⟨S²⟩ is 0.95, against 0.75 for a pure doublet), which makes B2GP-PLYP-D3(BJ) less sure.", "ωB97M-V": -0.4, "PBE0-D3(BJ)": -0.47, "r²SCAN-D4": -0.56, "B2GP-PLYP-D3(BJ)": -0.51, "CCSD(T)": -0.6}, {"member": "e⁻ + Ni(NH3) → Ni⁻ + NH3", "note": "The methods disagree on the spin of Ni(NH3): the triplet is lower in r²SCAN-D4, by up to 0.10 eV. The relaxed Ni(NH3) is taken as the singlet in every method. In ωB97M-V, Ni(NH3) is a mixture of spins (⟨S²⟩ is 0.83, against 0.00 for a pure singlet), and no energy is corrected for that.", "ωB97M-V": -0.35, "PBE0-D3(BJ)": -0.32, "r²SCAN-D4": -0.29, "B2GP-PLYP-D3(BJ)": -0.33, "CCSD(T)": -0.38}, {"member": "e⁻ + Cu(NH3) → Cu⁻ + NH3", "ωB97M-V": -0.57, "PBE0-D3(BJ)": -0.57, "r²SCAN-D4": -0.52, "B2GP-PLYP-D3(BJ)": -0.55, "CCSD(T)": -0.66}, {"member": "e⁻ + Ag(NH3) → Ag⁻ + NH3", "ωB97M-V": -0.85, "PBE0-D3(BJ)": -0.88, "r²SCAN-D4": -0.9, "B2GP-PLYP-D3(BJ)": -0.92, "CCSD(T)": -1.05}, {"member": "e⁻ + Au(NH3) → Au⁻ + NH3", "note": "ωB97M-V is 0.35 eV from CCSD(T) for this value, so the main value is unsure.", "ωB97M-V": -1.41, "PBE0-D3(BJ)": -1.52, "r²SCAN-D4": -1.54, "B2GP-PLYP-D3(BJ)": -1.62, "CCSD(T)": -1.76}, {"member": "e⁻ + B(NH3) → B⁻ + NH3", "ωB97M-V": 0.22, "PBE0-D3(BJ)": 0.28, "r²SCAN-D4": 0.17, "B2GP-PLYP-D3(BJ)": 0.29, "CCSD(T)": 0.23}, {"member": "e⁻ + Al(NH3) → Al⁻ + NH3", "note": "Al(NH3) keeps 1 imaginary mode, of up to 103i cm⁻¹, which pushing the atoms that way didn't remove.", "ωB97M-V": 0.13, "PBE0-D3(BJ)": 0.07, "r²SCAN-D4": -0.02, "B2GP-PLYP-D3(BJ)": 0.17, "CCSD(T)": 0.05}, {"member": "e⁻ + Ga(NH3) → Ga⁻ + NH3", "note": "One determinant may give only part of the spin–orbit lowering of the free Ga⁻, so thresholds that produce it may be too high.", "ωB97M-V": 0.14, "PBE0-D3(BJ)": 0.07, "r²SCAN-D4": 0.01, "B2GP-PLYP-D3(BJ)": 0.18, "CCSD(T)": 0.06}, {"member": "e⁻ + In(NH3) → In⁻ + NH3", "note": "One determinant may give only part of the spin–orbit lowering of the free In⁻, so thresholds that produce it may be too high.", "ωB97M-V": 0.0, "PBE0-D3(BJ)": -0.07, "r²SCAN-D4": -0.13, "B2GP-PLYP-D3(BJ)": 0.04, "CCSD(T)": -0.07}, {"member": "e⁻ + Si(NH3) → Si⁻ + NH3", "ωB97M-V": -0.38, "PBE0-D3(BJ)": -0.36, "r²SCAN-D4": -0.43, "B2GP-PLYP-D3(BJ)": -0.34, "CCSD(T)": -0.49}], "agreement": {"margin": 0.05, "all methods": {"on_each_member's_sign": {"agree": 10, "disagree": 1, "too_close_to_tell": 4}, "on_each_pair's_order": {"agree": 85, "disagree": 3, "too_close_to_tell": 17}}, "PBE0-D3(BJ) against ωB97M-V": {"on_each_member's_sign": {"agree": 12, "disagree": 0, "too_close_to_tell": 3}, "on_each_pair's_order": {"agree": 89, "disagree": 2, "too_close_to_tell": 14}, "mean_difference": -0.0193, "mean_absolute_difference_as_percent_of_the_mean_size": 24.0, "mean_absolute_difference_in_changes_between_members_as_percent_of_their_mean_size": 25.2}, "r²SCAN-D4 against ωB97M-V": {"on_each_member's_sign": {"agree": 10, "disagree": 1, "too_close_to_tell": 4}, "on_each_pair's_order": {"agree": 86, "disagree": 3, "too_close_to_tell": 16}, "mean_difference": -0.078, "mean_absolute_difference_as_percent_of_the_mean_size": 38.0, "mean_absolute_difference_in_changes_between_members_as_percent_of_their_mean_size": 35.6}, "B2GP-PLYP-D3(BJ) against ωB97M-V": {"on_each_member's_sign": {"agree": 13, "disagree": 0, "too_close_to_tell": 2}, "on_each_pair's_order": {"agree": 92, "disagree": 0, "too_close_to_tell": 13}, "mean_difference": 0.0107, "mean_absolute_difference_as_percent_of_the_mean_size": 19.6, "mean_absolute_difference_in_changes_between_members_as_percent_of_their_mean_size": 19.4}, "CCSD(T) against ωB97M-V": {"on_each_member's_sign": {"agree": 11, "disagree": 0, "too_close_to_tell": 4}, "on_each_pair's_order": {"agree": 93, "disagree": 0, "too_close_to_tell": 12}, "mean_difference": -0.113, "mean_absolute_difference_as_percent_of_the_mean_size": 33.4, "mean_absolute_difference_in_changes_between_members_as_percent_of_their_mean_size": 25.8}}}]}